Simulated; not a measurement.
{"material": "Cr5B3", "space_group": "I4/mcm (140)", "method": "Plane-wave PAW DFT in our DFT code, on a perfect, fully ordered crystal, which may really be disordered, or stable only at another pressure or temperature. The main method, r²SCAN, relaxed it at 0 K within its space group, and searched its primitive cell for a lower electronic or magnetic state. Its Fermi surface is in r²SCAN, PBEsol, LAK (the meta-GGA of Lebeda, Aschebrock and Kümmel) and HSE06, all from that structure and any moments, with no further search. Spin–orbit coupling is left out unless it's named. The interpolated bands were cut into sheets at a row of energies, for a thermal mean at 295 K, and Chambers's formula was summed over the electrons' semiclassical orbits on them, without magnetic breakdown. Except in any section on phonons, the scattering isn't calculated. Every state is assumed to have either the same mean free path λ or the same relaxation time, whose size then cancels from the weak-field Hall coefficient. In r²SCAN, PBEsol, LAK and HSE06 the sheets are the program's coarser ones, since the run with the usual ones failed. The Hall tensors for assumed scattering in r²SCAN, PBEsol, LAK and HSE06, at 295 K, and any bands' parts of them, come instead from further runs, in which our own code summed the weak-field limit of Chambers's formula over the sheets' triangles, with no orbits. Those sheets were cut at the usual accuracy, though in r²SCAN, PBEsol, LAK and HSE06 without the program's optional refinement.", "definitions": "The Hall tensor R is that of E = (R B) × J, and is negative for electrons. Its mean is a third of its trace. The Hall density is 1/|eR|, from that mean, and counts the carriers only for a single round pocket. ρλ is the resistivity times an equal path, and its mean is that of the mean conductivity. The Hall mobility is the size of the mean R over the mean resistivity, so in an anisotropic metal it mixes directions. It's left out where the anisotropy is extreme, or puts it above the mobility for every choice of axes. The ballistic conductance is per area of the named plane. x lies along a, y in the plane of a and b, and z at right angles to both.", "tests": "Our tests, as shares of a Hall tensor's largest component (or of 0.5e-10 m³/C, if that is more), for assumed scattering: in the main method, finer meshes and sheets moved about 4,000 metals' tensors at 0 K by a median 0.3%, about one in 100 by over 10%, and the worst by 56%. Our own sum over the triangles stands in for the orbits where the usual sheets failed, where ρλ differs over tenfold between directions, or where the tensors at 0 and 295 K lie very far apart. In PBEsol, VASP with BoltzTraP2 repeated 131 cells of up to 8 atoms within a median 2.5% for equal paths and 5% for equal times, though a tenth were over about 20% off, and the worst 73%. The finer settings moved the mean transverse magnetoresistance at 100 T nm by a median 0.3% of itself and up to 20%, where it's over 0.001%. HSE06's k-mesh is twice as coarse as the others', and neither it nor the phonons' meshes were tested.", "lab_check": "Our Hall coefficients missed their lab check, which was fixed beforehand for equal paths. In 15 nonmagnetic compounds at room temperature, two of them silicides and none an aluminide, the main method's differed from the measured ones by a median 59%, with one sign wrong, and 5 of 14 elements' signs were wrong too. For equal times the compounds' differed by 57%, with no sign wrong. With the phonons' own scattering they differed by 39%, with no sign wrong, in the 14 that gave a value. Most of the measurements are of films or were read off figures, and three doubtful ones were left out. Other studies of three of our worst misses, which we looked for only afterwards, differ from those used by up to tenfold and lie nearer to ours, so these figures may overstate our errors up to twofold.", "series": ["The B–Cr system: Hall coefficients"], "doubts": ["Some of these results are doubtful; see the notes after them."], "with_the_phonons'_scattering": "Its phonons weren't calculated, so its stability is unchecked too.", "Hall_coefficient_at_295_K_for_assumed_scattering_1e-10_m3_C": {"r²SCAN": {"equal_mean_free_paths": {"field along a": -0.986, "field along c": -2.25, "mean": -1.41}, "equal_relaxation_times": {"field along a": -1.62, "field along c": -3.09, "mean": -2.11}}, "PBEsol": {"equal_mean_free_paths": {"field along a": -0.747, "field along c": -2.29, "mean": -1.26}, "equal_relaxation_times": {"field along a": -1.38, "field along c": -2.99, "mean": -1.92}}, "LAK": {"equal_mean_free_paths": {"field along a": -1.17, "field along c": -2.37, "mean": -1.57}, "equal_relaxation_times": {"field along a": -1.92, "field along c": -3.25, "mean": -2.37}}, "HSE06": {"equal_mean_free_paths": {"field along a": -1.58, "field along c": -2.63, "mean": -1.93}, "equal_relaxation_times": {"field along a": -2.65, "field along c": -2.86, "mean": -2.72}}}, "its_mean_for_equal_paths": {"sign": "All 4 methods with a value have it negative, though they share that assumption.", "range_across_methods_1e-10_m3_C": 0.67, "as_percent_of_their_mean_size": 43.0}, "from_that_mean": {"r²SCAN": {"sign": "as of electrons", "Hall_density_1e22_per_cm3": 4.43, "Hall_density_per_atom": 0.4, "Hall_mobility_for_each_nm_of_path_cm2_V_s": 1.79}, "PBEsol": {"sign": "as of electrons", "Hall_density_1e22_per_cm3": 4.95, "Hall_density_per_atom": 0.446, "Hall_mobility_for_each_nm_of_path_cm2_V_s": 1.66}, "LAK": {"sign": "as of electrons", "Hall_density_1e22_per_cm3": 3.98, "Hall_density_per_atom": 0.358, "Hall_mobility_for_each_nm_of_path_cm2_V_s": 1.94}, "HSE06": {"sign": "as of electrons", "Hall_density_1e22_per_cm3": 3.23, "Hall_density_per_atom": 0.292, "Hall_mobility_for_each_nm_of_path_cm2_V_s": 2.08}}, "by_band_in_r²SCAN_for_equal_paths": {"about": "The bands near the Fermi level, upwards in energy, but for those with next to no part. Two that a screw axis sticks together on a face of the zone count as one.", "bands": [{"percent_of_the_conductivity": 0.0, "part_of_the_mean_Hall_coefficient_1e-10_m3_C": 0.013}, {"percent_of_the_conductivity": 14.8, "part_of_the_mean_Hall_coefficient_1e-10_m3_C": 1.31}, {"percent_of_the_conductivity": 39.5, "part_of_the_mean_Hall_coefficient_1e-10_m3_C": -0.4}, {"percent_of_the_conductivity": 20.6, "part_of_the_mean_Hall_coefficient_1e-10_m3_C": -0.933}, {"percent_of_the_conductivity": 13.0, "part_of_the_mean_Hall_coefficient_1e-10_m3_C": -0.634}, {"percent_of_the_conductivity": 9.0, "part_of_the_mean_Hall_coefficient_1e-10_m3_C": -0.315}, {"percent_of_the_conductivity": 3.0, "part_of_the_mean_Hall_coefficient_1e-10_m3_C": -0.442}, {"percent_of_the_conductivity": 0.0, "part_of_the_mean_Hall_coefficient_1e-10_m3_C": -0.008}]}, "magnetoresistance": {"about": "The rise of the resistivity in a field, in % and to no finer than 0.001, for equal paths. It depends only on the field times the path. A mean is over fields and currents along x, y and z. These values have no lab check.", "transverse_mean": {"r²SCAN": {"100 T nm": 4.3, "1000 T nm": 67.0}, "PBEsol": {"100 T nm": 4.5, "1000 T nm": 68.0}, "LAK": {"100 T nm": 4.2, "1000 T nm": 67.0}, "HSE06": {"100 T nm": 3.9, "1000 T nm": 65.0}}, "longitudinal_mean": {"r²SCAN": {"100 T nm": 2.3, "1000 T nm": 28.0}, "PBEsol": {"100 T nm": 2.7, "1000 T nm": 32.0}, "LAK": {"100 T nm": 2.1, "1000 T nm": 26.0}, "HSE06": {"100 T nm": 1.7, "1000 T nm": 21.0}}, "in_r²SCAN_at_100_T_nm": {"field along x": {"current along x": 2.8, "current along y": 4.7, "current along z": 4.6}, "field along y": {"current along x": 4.7, "current along y": 2.8, "current along z": 4.6}, "field along z": {"current along x": 3.5, "current along y": 3.5, "current along z": 1.4}}}, "Fermi_surface": {"r²SCAN": {"rho_lambda_1e-16_ohm_m2": {"along a": 8.29, "along c": 7.15, "mean": 7.87}, "mean_speed_1e5_m_s": 3.35, "ballistic_conductance_1e15_S_m2": {"(001)": 0.983, "(100)": 0.913, "(110)": 0.909, "(101)": 0.948, "(111)": 0.939}}, "PBEsol": {"rho_lambda_1e-16_ohm_m2": {"along a": 8.0, "along c": 6.89, "mean": 7.59}, "mean_speed_1e5_m_s": 3.18, "ballistic_conductance_1e15_S_m2": {"(001)": 1.01, "(100)": 0.949, "(110)": 0.937, "(101)": 0.983, "(111)": 0.972}}, "LAK": {"rho_lambda_1e-16_ohm_m2": {"along a": 8.59, "along c": 7.3, "mean": 8.11}, "mean_speed_1e5_m_s": 3.41, "ballistic_conductance_1e15_S_m2": {"(001)": 0.959, "(100)": 0.88, "(110)": 0.882, "(101)": 0.919, "(111)": 0.91}}, "HSE06": {"rho_lambda_1e-16_ohm_m2": {"along a": 9.99, "along c": 8.12, "mean": 9.27}, "mean_speed_1e5_m_s": 4.07, "ballistic_conductance_1e15_S_m2": {"(001)": 0.852, "(100)": 0.757, "(110)": 0.765, "(101)": 0.805, "(111)": 0.788}}}, "at_0_K": {"Hall_coefficient_1e-10_m3_C": {"r²SCAN": {"equal_mean_free_paths": {"field along a": -0.83, "field along c": -2.01, "mean": -1.22}, "equal_relaxation_times": {"field along a": -1.54, "field along c": -3.07, "mean": -2.05}}}, "largest_change_of_a_component_with_finer_meshes_and_sheets_in_r²SCAN": {"equal_mean_free_paths": {"1e-10_m3_C": 0.002, "percent_of_the_largest_component": 0.1}, "equal_relaxation_times": {"1e-10_m3_C": 0.007, "percent_of_the_largest_component": 0.2}}}, "copper_calculated_likewise": {"Hall_coefficient_at_295_K_1e-10_m3_C": {"with_the_phonons'_scattering": {"r²SCAN": -0.399, "PBEsol": -0.389, "RPBE": -0.477}, "equal_mean_free_paths": {"r²SCAN": -0.357, "PBEsol": -0.358, "LAK": -0.35, "HSE06": -0.375}, "equal_relaxation_times": {"r²SCAN": -0.452, "PBEsol": -0.453, "LAK": -0.444, "HSE06": -0.472}}, "transverse_magnetoresistance_at_100_T_nm_percent": {"r²SCAN": 0.027, "PBEsol": 0.027, "LAK": 0.027, "HSE06": 0.028}}, "structure_in_r²SCAN": {"conventional_cell": {"lengths_A": [5.4085, 5.4085, 9.8629], "angles_deg": [90.0, 90.0, 90.0]}, "primitive_vectors_A": [[-2.7042, 2.7042, 4.9315], [2.7042, -2.7042, 4.9315], [2.7042, 2.7042, -4.9315]], "fractional_sites": [["Cr", 0.0, 0.0, 0.0], ["Cr", 0.5, 0.5, 0.0], ["Cr", 0.8172, 0.3172, 0.8427], ["Cr", 0.4745, 0.9745, 0.1573], ["Cr", 0.3172, 0.4745, 0.5], ["Cr", 0.9745, 0.8172, 0.5], ["Cr", 0.0255, 0.1828, 0.5], ["Cr", 0.6828, 0.5255, 0.5], ["Cr", 0.5255, 0.0255, 0.8427], ["Cr", 0.1828, 0.6828, 0.1573], ["B", 0.25, 0.25, 0.0], ["B", 0.75, 0.75, 0.0], ["B", 0.882, 0.382, 0.2639], ["B", 0.118, 0.618, 0.7361], ["B", 0.382, 0.118, 0.5], ["B", 0.618, 0.882, 0.5]]}, "notes_on_the_results": {"doubts": ["In HSE06 the program warned of a possible lower state, with a gap or unpaired spins, though true metals can get that warning too. None was searched for."]}, "run_times": ["relaxation of the crystal in our DFT code, with no result as it ran out of memory: 1,433 s on 32 vCPUs (AMD EPYC 9755).", "r²SCAN relaxation of the crystal, with a search for lower electronic states, in our DFT code (16 atoms): 482 s on one H100.", "r²SCAN Fermi sheets at 295 K, with their orbits in a magnetic field, in our DFT code, in which at least one calculation stopped for want of memory, 2 runs: 132 to 134 s each on 16 vCPUs (AMD EPYC, Intel Xeon).", "r²SCAN Fermi sheets at 295 K, with their orbits in a magnetic field, in our DFT code (16 atoms): 234 s on 32 vCPUs (AMD EPYC).", "r²SCAN Fermi sheets at 0 K, with their orbits in a magnetic field, in our DFT code, 2 runs (16 atoms): 141 to 149 s each on 16 vCPUs (AMD EPYC, AMD EPYC 9755).", "PBEsol Fermi sheets at 295 K, with their orbits in a magnetic field, in our DFT code, in which at least one calculation stopped for want of memory, 2 runs: 163 to 221 s each on 16 vCPUs (AMD EPYC 9755, Intel Xeon).", "PBEsol Fermi sheets at 295 K, with their orbits in a magnetic field, in our DFT code (16 atoms): 209 s on 32 vCPUs (Intel Xeon).", "LAK Fermi sheets at 295 K, with their orbits in a magnetic field, in our DFT code, in which at least one calculation stopped for want of memory, 2 runs: 95 to 177 s each on 16 vCPUs (AMD EPYC).", "LAK Fermi sheets at 295 K, with their orbits in a magnetic field, in our DFT code (16 atoms): 236 s on 32 vCPUs (AMD EPYC 9755).", "HSE06 Fermi sheets at 295 K, with their orbits in a magnetic field, in our DFT code, in which at least one calculation stopped for want of memory: 210 s on 16 vCPUs (AMD EPYC).", "HSE06 Fermi sheets at 295 K, with their orbits in a magnetic field, in our DFT code (16 atoms): 275 s on 16 vCPUs (Intel Xeon).", "r²SCAN Fermi sheets at 295 K, for the sum over their triangles, in our DFT code, in which at least one calculation stopped for want of memory: 175 s on 16 vCPUs (AMD EPYC).", "r²SCAN Fermi sheets at 295 K, for the sum over their triangles, in our DFT code, in which at least one calculation stopped for want of memory: 83 s on 32 vCPUs (AMD EPYC).", "r²SCAN Fermi sheets at 295 K, for the sum over their triangles, in our DFT code (16 atoms): 113 s on 32 vCPUs (AMD EPYC).", "PBEsol Fermi sheets at 295 K, for the sum over their triangles, in our DFT code, in which at least one calculation stopped for want of memory: 198 s on 16 vCPUs (Intel Xeon).", "PBEsol Fermi sheets at 295 K, for the sum over their triangles, in our DFT code, in which at least one calculation stopped for want of memory: 74 s on 32 vCPUs (AMD EPYC).", "PBEsol Fermi sheets at 295 K, for the sum over their triangles, in our DFT code (16 atoms): 112 s on 32 vCPUs (AMD EPYC).", "LAK Fermi sheets at 295 K, for the sum over their triangles, in our DFT code, in which at least one calculation stopped for want of memory: 133 s on 16 vCPUs (AMD EPYC).", "LAK Fermi sheets at 295 K, for the sum over their triangles, in our DFT code, in which at least one calculation stopped for want of memory: 73 s on 32 vCPUs (AMD EPYC).", "LAK Fermi sheets at 295 K, for the sum over their triangles, in our DFT code (16 atoms): 160 s on 32 vCPUs (AMD EPYC).", "HSE06 Fermi sheets at 295 K, for the sum over their triangles, in our DFT code, in which at least one calculation stopped for want of memory: 415 s on 16 vCPUs (Intel Xeon).", "HSE06 Fermi sheets at 295 K, for the sum over their triangles, in our DFT code (16 atoms): 387 s on 32 vCPUs (Intel Xeon)."]}